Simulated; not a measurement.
{"formula": "Zn2Pd3O8", "space_group": "C2/m", "property": "band gap", "method": {"name": "HSE06, without phonons or spin–orbit coupling, but for the values that name the coupling", "program": "dft", "known_error": "We have no test on such crystals, and in our tests on nine compounds of Pd, Pt or Ir without moments, none an oxide, fluoride or chloride, HSE06 missed the measured gap by 0.3 eV on average, either way."}, "notes": ["If this gap lies between the filled and the empty d levels of Pd, excitations within that shell can absorb light far below it.", "HSE06's band edges were sought on its k-mesh, at points where the ground state's bands lie at or near their edges, and where its own levels pointed to a narrower gap. So a place that symmetry doesn't fix is usually taken from those bands, and is only rough.", "Coordinates of k are in the reciprocal axes of the conventional cell."], "values": {"band_gap_eV": 2.52, "gap_type": "indirect", "valence_top_at": "zone-boundary point k = (1, 0, 0)", "conduction_bottom_at": "near k = (0.59, 0, −0.41)", "least_direct_gap_eV": 2.68, "least_direct_gap_at": "near k = (0.64, 0, −0.45)", "band_gap_with_spin_orbit_eV": 2.52}, "structure": {"cell": {"a": 9.688, "b": 5.918, "c": 5.197, "beta": 101.11}, "sites": [["Zn", "4i", 0.3002, 0, 0.9148], ["Pd", "2a", 0, 0, 0], ["Pd", "4h", 0, 0.2513, 0.5], ["O", "4i", 0.1063, 0, 0.3675], ["O", "4i", 0.3905, 0, 0.6129], ["O", "8j", 0.1224, 0.2279, 0.8611]], "relaxed_in": "r²SCAN", "starting_structure": "a calculated one from the Alexandria database"}, "ground_state": {"method": "r²SCAN", "program": "dft", "energy_above_hull_meV_per_atom": 28, "band_gap_eV": 1.25, "magnetic_order": "none"}, "notes_on_the_results": {"notes": ["Spin–orbit coupling doesn't change the gap in r²SCAN on this structure, and so is taken not to change HSE06's."]}, "run_times": {"this_property": ["HSE06 single point with band energies (13 atoms, 135 k-points, bands at 12 k-points): 33 s on 16 vCPUs (AMD EPYC).", "r²SCAN+SOC single point with band energies (13 atoms, 64 k-points, with a search for the band edges over many further k-points): 12 s on 16 vCPUs (AMD EPYC).", "Together these used 12 vCPU-minutes.", "Of these, the runs added for a study of the band edges with spin–orbit coupling (methods run: r²SCAN+SOC) used 3.2 vCPU-minutes.", "A calculation may also rest on runs that weren't added for it."]}}